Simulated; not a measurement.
{"formula": "Mg2HgZnSe4", "space_group": "I-42m", "property": "electric field gradients and quadrupole couplings", "method": {"name": "r²SCAN+rVV10", "program": "dft", "known_error": "These runs use's own PAW data, which differ from the ground state's."}, "notes": ["The gradients are for atoms at rest. Vzz is the tensor's principal value of largest size. A coupling is the size of eQVzz/h, for the isotope's tabulated quadrupole moment Q (Stone, IAEA, INDC(NDS)-0833, 2021).", "Spin–orbit coupling is left out, which can move the gradients at and beside Hg. In our tests it moved some heavy elements' by next to nothing, and Bi's in Bi₂Se₃ by over half.", "We haven't compared a gradient at Hg with measurement, so the known error doesn't cover it.", "The remaining notes are on the crystal's structure and ground state.", "The gap in r²SCAN+rVV10 is typically 20 to 30% too narrow, by our tests.", "With spin–orbit coupling a gap in r²SCAN+rVV10 is usually too narrow, so it needn't be nearer the real one than the gap without."], "structure": {"cell": {"a": 5.935, "c": 11.688}, "sites": [["Mg", "4d", 0, 0.5, 0.25], ["Hg", "2a", 0, 0, 0], ["Zn", "2b", 0, 0, 0.5], ["Se", "8i", 0.2338, 0.2338, 0.3746]], "relaxed_in": "r²SCAN+rVV10", "starting_structure": "a calculated one from the Alexandria database"}, "values": {"sites": {"Mg": {"Vzz_1e21_V_per_m2": 0.083, "asymmetry": 0.0, "isotope": "25Mg", "quadrupole_coupling_size_MHz": 0.399, "highest_NQR_line_MHz": 0.12}, "Hg": {"Vzz_1e21_V_per_m2": 4.07, "asymmetry": 0.0, "Vzz_axis": "along c", "isotope": "201Hg", "quadrupole_coupling_size_MHz": 38.1, "highest_NQR_line_MHz": 19.0}, "Zn": {"Vzz_1e21_V_per_m2": -0.63, "asymmetry": 0.0, "isotope": "67Zn", "quadrupole_coupling_size_MHz": 1.85, "highest_NQR_line_MHz": 0.556}, "Se": {"Vzz_1e21_V_per_m2": 12.0, "asymmetry": 0.78}}}, "ground_state": {"method": "r²SCAN+rVV10", "program": "dft", "energy_above_hull_meV_per_atom": 29, "magnetic_order": "none"}, "run_times": {"this_property": ["r²SCAN+rVV10 single point with electric field gradients (8 atoms, 200 k-points): 29 s on 4 vCPUs (Intel Xeon)."]}}